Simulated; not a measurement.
{"formula": "Ba2YGaTe5", "space_group": "Cmc2_1", "property": "point defect", "of": {"defect": "K on Ba's site", "site": ["Ba", "4a", 0, 0.1268, 0.3612]}, "method": {"name": "HSE06 supercell at one k-point, with the atoms held where r²SCAN+rVV10 left them after a search in PBEsol, and corrected for its size", "program": "VASP 6.6.1, with our DFT code for the band gap and the permittivities, and pydefect 0.10.1 for the correction", "known_error": "Only two deep acceptors' levels were checked, which were 0.06 and 0.13 eV deeper than measured; it binds localised holes less deeply than our study in r²SCAN, by up to 2 eV in the widest gaps."}, "notes": ["This K has no valence electron left to give once the defect's charge is −1, so at +1 the further holes are on the host's atoms. Only the nearest neighbours are listed, so longer bonds may be left out.", "The remaining notes are on the crystal's structure and ground state.", "Without spin–orbit coupling, a narrow gap in r²SCAN+rVV10 of a compound of Sb, Te, Hg or Tl can be too wide as well as too narrow.", "With spin–orbit coupling a gap in r²SCAN+rVV10 is usually too narrow, so it needn't be nearer the real one than the gap without."], "caution": "Some of these results are doubtful; see the notes after them.", "values": {"host_band_gap_eV": 1.08, "stable_charges": [1, -1], "further_charges_may_be_stable": true, "transition_levels": [{"charges": "+1/-1", "above_valence_band_eV": 0.07, "below_conduction_band_eV": 1.01}]}, "structure": {"cell": {"a": 4.467, "b": 20.16, "c": 14.149}, "sites": [["Ba", "4a", 0, 0.1215, 0], ["Ba", "4a", 0, 0.1268, 0.3612], ["Y", "4a", 0, 0.204, 0.6625], ["Ga", "4a", 0, 0.4405, 0.2609], ["Te", "4a", 0, 0.0439, 0.653], ["Te", "4a", 0, 0.2969, 0.0175], ["Te", "4a", 0, 0.3126, 0.3168], ["Te", "4a", 0, 0.3518, 0.6795], ["Te", "4a", 0, 0.4984, 0.9207]], "relaxed_in": "r²SCAN+rVV10", "starting_structure": "a measured one from the Crystallography Open Database"}, "ground_state": {"method": "r²SCAN+rVV10", "program": "our DFT code", "energy_above_hull_meV_per_atom": 0, "magnetic_order": "none"}, "notes_on_the_results": {"notes": ["Charges from +1 to −1 were calculated, in a supercell of 54 atoms whose images lie 12.1 Å apart. There, at one mean-value k-point, away from Γ, VASP relaxed ten defect structures with PBEsol, and then, with r²SCAN+rVV10, the best at each charge that the defect held. A relaxation stops, often at its first step in the second functional, once it is predicted to gain under 4 meV more in the first or 8 meV in the second, and that gain is counted. One that runs out of steps may have up to 50 meV left. The size correction (after Kumagai and Oba) uses a static permittivity of 13.4 to 14.4 by axis. Of two sites it is on the one that is lowest at a charge of −1, by 0.02 eV in PBEsol. Its other charges were started only there, and on another site its levels may differ.", "VASP then ran HSE06 on three of the defect's structures and on the perfect cell, with the atoms held. Those are the states that were stable in r²SCAN or might become so, and the hybrid hasn't tested any other charge. The valence-band top is the perfect cell's highest level, moved by r²SCAN's step from its k-point to the true top, and the gap of 1.1 eV is HSE06's by our DFT code. These values leave out spin–orbit coupling, which narrows the ground state's gap by 0.23 eV.", "As the Fermi level rises through the gap, the defect's charge goes from +1 to −1. (+1/−1) lies 0.07 eV above the valence-band top and 1.01 eV below the conduction-band bottom. It takes more than one electron at once, but there the charge 0 lies 0.03 eV higher by a hydrogen-like estimate, so near that a negative U isn't shown.", "Counting from the valence-band top, the study from r²SCAN+rVV10's energies, in the same gap, has (0/−1) at 0.19 eV. That study's energy at a charge of 0 isn't plain r²SCAN's, whose self-interaction tends to spread a carrier. The trapped hole's energy is taken from its orbital, as calculated in the same structure without that carrier.", "At a charge of −1, it has 7 Te at 3.43 to 3.80 Å, where Ba had 7 Te at 3.43 to 3.80 Å. At a charge of +1, it has 7 Te at 3.31 to 3.86 Å, where Ba had 7 Te at 3.43 to 3.80 Å (of which 1 Te is now 4.25 Å away), and lies 0.6 Å off the site, and 2 Te atoms have moved 0.8 Å towards the defect's site, and two Te have formed a bond of 2.88 Å.", "No starting structure put a second hole into the first one's distortion, so a state with two may lie lower than any here, which would deepen its level or add one.", "A charge of 0 came out stable in r²SCAN, and here its energy is only an estimate, so the level that skips it may be false.", "The level (+1/−1) lies so near the valence-band top that the charge +1 may not be stable."]}, "run_times": {"this_property": ["Our DFT code, r²SCAN single point (18 atoms, 20 k-points): 29 s on 4 vCPUs (AMD EPYC).", "Our DFT code, r²SCAN single point (18 atoms, 81 k-points): 22 s on 16 vCPUs (AMD EPYC).", "Our DFT code, r²SCAN single point with band energies, 2 runs (18 atoms, 40 k-points): 23 s (bands at 16 k-points) and 54 s (bands at 66 k-points) on 16 vCPUs (AMD EPYC).", "Our DFT code, r²SCAN single point with band energies (18 atoms, 40 k-points, bands at 4 k-points): 37 s on 4 vCPUs (AMD EPYC 9R45).", "Our DFT code, HSE06 single point with band energies (18 atoms, 24 k-points, bands at 1 k-point): 4.0 min on 32 vCPUs (AMD EPYC).", "Our DFT code, r²SCAN DFPT Γ-point phonons, permittivity and Born charges with their ground state (18 atoms, 81 k-points, further k-points of its own for the field's response): 16 s on one H100 GPU.", "pydefect, finite-size charge corrections, 14 runs: 1 to 4 s each on 4 vCPUs (AMD EPYC), summing to 39 s.", "Its runs, timed or not, include those on the perfect crystal, and the semilocal search for the defect's structures."]}}